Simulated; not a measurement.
{"formula": "RuRhPt2", "space_group": "P4mm", "property": "Mössbauer parameters", "of": {"nucleus": "99Ru"}, "method": {"name": "r²SCAN", "program": "dft", "known_error": "In our tests its isomer shifts missed 11 measured ones by 0.06 mm/s on average, of a range of 1.9."}, "notes": ["The parameters are for atoms at rest. Velocities are for the γ ray of 89.4 keV. The coupling is eQVzz, for the excited level's tabulated quadrupole moment Q of +231 mb (Stone, IAEA, INDC(NDS)-0833, 2021).", "The isomer shift is against Ru metal, from the density at the nucleus by a straight line that is fitted to the measured shifts of 11 sites. Four of those are complex ions, which we calculated in salts of our own choice. We haven't compared this nucleus's calculated couplings with measured ones.", "Spin–orbit coupling is left out, which can move the gradients at and beside Pt. In our tests it moved some heavy elements' by next to nothing, and Bi's in Bi₂Se₃ by over half."], "structure": {"cell": {"a": 2.716, "c": 7.829}, "sites": [["Ru", "1a", 0, 0, 0], ["Rh", "1b", 0.5, 0.5, 0.2274], ["Pt", "1a", 0, 0, 0.4847], ["Pt", "1b", 0.5, 0.5, 0.7527]], "relaxed_in": "r²SCAN", "starting_structure": "a calculated one from the Alexandria database"}, "values": {"sites": {"Ru": {"isomer_shift_mm_per_s": -0.12, "quadrupole_coupling_mm_per_s": -0.14, "Vzz_1e21_V_per_m2": -1.85, "asymmetry": 0, "Vzz_axis": "along c"}}}, "ground_state": {"method": "r²SCAN", "program": "dft", "energy_above_hull_meV_per_atom": 0, "magnetic_order": "none"}, "notes_on_the_results": {"notes": ["By Löwdin's projections, Ru's d orbitals hold 7.15 electrons, and dxy + dx²−y² − (dxz + dyz)/2 − dz² is −0.01, with z along the axis of Vzz. These counts move charge from anions to cations, so they compare only between sites with like neighbours, and to about 0.03 electron. A positive imbalance makes Vzz more positive, but uneven p orbitals, which aren't counted, often outweigh it."]}, "run_times": {"this_property": ["r²SCAN single point with electric field gradients (4 atoms, 16,820 k-points): 25 s on 16 vCPUs (AMD EPYC).", "r²SCAN single point with electric field gradients (4 atoms, 6,776 k-points): 34 s on 4 vCPUs (AMD EPYC).", "r²SCAN single point (4 atoms, 3,468 k-points): 31 s on 4 vCPUs (AMD EPYC).", "Together these used 11 vCPU-minutes."]}}